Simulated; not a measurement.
{"formula": "Y3IrO6", "space_group": "R-3", "property": "point defect", "of": {"defect": "Ce on Y's site"}, "method": {"name": "r²SCAN supercell at one k-point, searched from several starting structures in PBEsol, corrected for its size, and set against HSE06's band edges", "program": "VASP 6.6.1, with our DFT code for the band edges and the permittivity, and pydefect 0.10.1 for the correction", "known_error": "Levels of a 4f shell weren't checked against measurement, but in r²SCAN Eu's lay 1.1 and 2.9 eV nearer the valence band, in two crystals, than an empirical model of spectra puts them; formation energies were 0.5 eV off for Schottky and Frenkel pairs, nearly all in halides, and a like calculation of neutral oxygen vacancies was 0.8 eV off."}, "notes": ["Charges from +1 to −3 were calculated, in a supercell of 60 atoms whose images lie 9.7 Å apart. There, at one mean-value k-point, away from Γ, VASP relaxed 20 defect structures with PBEsol, and then, with r²SCAN, the best at each charge that the defect held. A relaxation stops, often at its first step in the second functional, once it is predicted to gain under 4 meV more in the first or 8 meV in the second, and that gain is counted. One that runs out of steps may have up to 50 meV left. The size correction (after Kumagai and Oba) uses a static permittivity of 13.2 to 13.6 by axis.", "The band edges are HSE06's, by our DFT code, 3.9 eV apart. Aligned by the mean electrostatic potential, HSE06's valence-band top lies 0.87 eV below r²SCAN's, and its conduction-band bottom 0.56 eV above r²SCAN's, whose gap is 2.42 eV with the supercell's settings. These values leave out spin–orbit coupling, which narrows the ground state's gap by 0.21 eV. Unless it is said below, a deep level stays put while those edges move, so its depth changes by that edge's shift.", "Each charge's spin was chosen at a k-point that splits degenerate levels, and in PBEsol unless another came close there, so a higher one may be the true one. Only the nearest neighbours are listed, so longer bonds may be left out.", "The remaining notes are on the crystal's structure and ground state.", "In our tests on compounds of Rh, Ir, Pd, Pt or Au with oxygen or a halogen, the gap in r²SCAN was typically 30 to 50% narrower than HSE06's, which may itself be too wide.", "With spin–orbit coupling a gap in r²SCAN is usually too narrow, so it needn't be nearer the real one than the gap without."], "caution": "Some of these results are doubtful; see the notes after them.", "structure": {"cell": {"a": 9.669, "c": 9.996}, "sites": [["Y", "18f", 0.0464, 0.267, 0.1865], ["Ir", "3a", 0, 0, 0], ["Ir", "3b", 0, 0, 0.5], ["O", "18f", 0.0305, 0.197, 0.8939], ["O", "18f", 0.0366, 0.2094, 0.4017]], "relaxed_in": "r²SCAN", "starting_structure": "a calculated one from the Alexandria database"}, "values": {"stable_charges": null, "transition_levels": null, "formation_energy_with_fermi_level_at_valence_band_top_eV": null, "formation_energy_with_fermi_level_in_mid_gap_eV": null}, "ground_state": {"method": "r²SCAN", "program": "our DFT code", "energy_above_hull_meV_per_atom": 78, "magnetic_order": "none"}, "notes_on_the_results": {"notes": ["The defect's levels aren't settled, since at a charge of 0, −2 and −3 a run didn't finish or didn't settle.", "The study goes on without counting those runs of the defect, so none of the numbers below is settled. As the Fermi level rises through the gap, the defect's charge goes from +1 to 0, then −1, then −2, then −3. (+1/0) lies 1.68 eV above the valence-band top and 2.17 eV below the conduction-band bottom. (0/−1) lies 2.39 eV above the valence-band top and 1.46 eV below the conduction-band bottom. (−1/−2) lies 2.50 eV above the valence-band top and 1.35 eV below the conduction-band bottom. (−2/−3) lies 2.85 eV above the valence-band top and 1.00 eV below the conduction-band bottom. A missing state could only deepen the donor level.", "At a charge of +1, it has 6 O at 2.23 to 2.36 Å, where Y had 6 O at 2.21 to 2.33 Å. At a charge of 0, with one unpaired electron and 90% of the atoms' spin on one Ce, it has 6 O at 2.30 to 2.42 Å, where Y had 6 O at 2.21 to 2.33 Å. At a charge of −1, with two unpaired electrons and 82% of the atoms' spin on one Ce and one Ir, it has 6 O at 2.30 to 2.48 Å, where Y had 6 O at 2.21 to 2.33 Å. At a charge of −2, with one unpaired electron and 94% of the atoms' spin on one Ce, it has 6 O at 2.25 to 2.53 Å, where Y had 6 O at 2.21 to 2.33 Å, and one O atom has moved 0.9 Å away from the defect's site. At a charge of −3, it has 6 O at 2.20 to 2.54 Å, where Y had 6 O at 2.21 to 2.33 Å, and 3 O atoms have moved 0.7 Å off their sites.", "Formation energy, not settled: 1.56 eV with the Fermi level in mid-gap (−0.13 eV at the valence-band top and −2.25 eV at the conduction-band bottom), under the conditions of growth that favour the defect most, with chemical potentials, counted from the elements at 0 K, of −8.16 eV for Ce and −7.44 eV for Y, in equilibrium with elemental Ir, solid Y₂O₃ from the Materials Project, solid Y₂Ir₂O₇ from the Materials Project and solid CeO₂ from the Materials Project. Where the energy is below zero, the defect would form until it had moved the Fermi level. These energies put the crystal 78 meV per atom above its competing phases of other formulas, so it is taken as level with them, which narrows the chemical potentials' range or fixes them.", "At a charge of +1 the defect can capture an electron from the conduction-band bottom, which frees 2.17 eV. Its luminescence isn't settled, since its levels aren't, so these numbers are only for information. The atoms then move, by 1.5 amu^½ Å in mass-weighted distance, and give 0.36 eV to phonons, so the emission peaks at 1.81 eV. Of that relaxation, 0.26 eV is the correction for the cell's size, mostly for the ions' polarisation beyond it. The motion and its forces are only those within the cell. By the forces that set off that motion, the phonons' mean energy is 102 meV, and so the Huang–Rhys factor is 3.5. That makes the band 0.45 eV wide at half its height in the cold, and 0.46 eV at 300 K. The two states' parabolas cross 2.3 eV up, which is the classical barrier to capture without light. Any error in HSE06's gap passes into these energies.", "At a charge of 0, −2 and −3 at least one starting structure didn't settle, or rearranged the whole cell, and is left out. Where Ce has a partly filled d or f shell, its levels are less sure, since r²SCAN misplaces such a shell. Spin–orbit coupling is left out, though it is strong in the f shell of Ce."]}, "run_times": {"this_property": ["Our DFT code, r²SCAN single point (20 atoms, 54 k-points): 11 s on 4 vCPUs (Intel Xeon 6975P-C).", "Our DFT code, HSE06 single point with band energies (20 atoms, 54 k-points, bands at 1 k-point): 72 s on 16 vCPUs (AMD EPYC).", "Our DFT code, r²SCAN single point with band energies (20 atoms, 81 k-points, bands at 4 k-points): 7 s on 4 vCPUs (AMD EPYC).", "Our DFT code, r²SCAN DFPT Γ-point phonons, permittivity and Born charges with their ground state (20 atoms, 54 k-points, further k-points of its own for the field's response): 2.7 min on 4 vCPUs (Intel Xeon 6975P-C).", "pydefect, finite-size charge corrections, 21 runs: 2 to 3 s each on 4 vCPUs (AMD EPYC), summing to 45 s.", "Its runs, timed or not, include those on the perfect crystal, and any on an element, but not those behind its hull of competing phases."]}}